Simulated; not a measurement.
{"formula": "TbMnSi", "space_group": "Pnma", "property": "Bader charges", "method": {"name": "r²SCAN, with Bader's analysis of the density", "program": "our DFT code", "known_error": "In our tests on ten compounds of lanthanides with 4f in the core, our DFT code's charge on the lanthanide was 0.03 to 0.08 e higher than VASP's, and no other element's differed by more."}, "notes": ["A Bader charge is not an oxidation state: in a salt it's usually smaller, and in an alloy it also counts how the atoms share the space.", "Our own script averages the atoms' charges, and gives any maximum of the density on a bond between two like atoms of a non-metal or metalloid to those atoms.", "Electrons between the atoms, as in an electride, count as an atom's unless the density has a maximum there.", "The remaining notes are on the crystal's structure and ground state.", "A real form can lie above another if it is made at high pressure or temperature. DFT can also misrank two forms, as r²SCAN puts rutile above anatase, and hcp Co above bcc.", "Tb is calculated as trivalent, with its 4f electrons held in the core, so their moment and levels are left out. Its PAW file is pslibrary's, regenerated with an added f projector that was set by agreement with VASP.", "r²SCAN can give a metal moments that are too large, or that the real one lacks, and can choose the wrong order.", "r²SCAN's large moments on Mn made several metals' volumes over 5% too large in our tests."], "caution": "The crystal's structure or ground state is in some doubt; see the notes after the results.", "values": {"mean_charges_e": {"Tb": 1.42, "Mn": 0.18, "Si": -1.6}, "mean_basin_volumes_Å3": {"Tb": 17.6, "Mn": 15.8, "Si": 24.3}}, "structure": {"cell": {"a": 7.005, "b": 4.141, "c": 7.955}, "sites": [["Tb", "4c", 0.0164, 0.25, 0.1846], ["Mn", "4c", 0.1457, 0.25, 0.5624], ["Si", "4c", 0.2805, 0.25, 0.8874]], "relaxed_in": "r²SCAN", "starting_structure": "a measured one from the Crystallography Open Database"}, "ground_state": {"method": "r²SCAN", "program": "our DFT code", "energy_above_hull_meV_per_atom": 12, "magnetic_order_without_4f_moments": "antiferromagnetic"}, "notes_on_the_results": {"notes": ["The remaining notes are on the crystal's structure and ground state.", "The crystal lies 12 meV per atom above another structure of this formula, a measured one (COD 1540847) in space group P4/nmm."]}, "run_times": {"this_property": ["Our DFT code, r²SCAN single point with Bader charges (12 atoms, 400 k-points, spin-polarised): 48 s on 16 vCPUs (AMD EPYC)."]}}